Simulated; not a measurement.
{"formula": "BaAgAs", "space_group": "P6_3/mmc", "property": "thermal expansion", "method": {"name": "the quasi-harmonic approximation to first order (Grüneisen's relation), by finite displacements in r²SCAN+rVV10", "program": "The DFT code for the forces and stresses, with our own scripts for the phonons and their sums", "known_error": "In our test of r²SCAN on 31 insulators without moments, mostly simple and all bonded in three dimensions, the mean coefficient near 300 K was typically 9% from the measured one, and nine in ten were within 20%, while the seven whose axes were compared, all uniaxial, were typically 1 × 10⁻⁶/K off along an axis and 4 at worst, which a crystal that expands more may exceed."}, "notes": ["The phonons are frozen waves at 2 special wavevectors, in supercells of up to 24 atoms, with the crystal pulled and pushed by up to 0.8%.", "The modes and the stiffness are kept as at 0 K, so above 300 K a real crystal's coefficient usually rises further than these do.", "The full quasi-harmonic approximation, which lets the crystal soften as it swells, tends to overshoot in insulators. Here the full approximation takes each frequency as a straight line in the strain. In our test on seven cubic crystals, a fifth to a third of its rise over the first-order value came from that simplification.", "The listed modes are at the volume of 0 K, and their Grüneisen parameters are for pressure from all sides. A single mode's is less sure than a group's, above all at a low frequency.", "Left out are defects, melting and other changes of phase, and any anharmonicity beyond the modes' shift with strain.", "A mean coefficient is over the directions, and at one temperature unless a range is named. The bulk moduli are Reuss's bound. Those at 0 and 300 K are the static lattice's at those temperatures' volumes, so they have only the softening that comes from swelling. The modes are grouped by frequency, and their Grüneisen parameters are weighted by heat capacity. Those, the thermal pressures and any compliances are at the volume of 0 K with zero-point motion, and the mean coefficient is the thermal pressure over three times the modulus there.", "Wavevectors q are in the reciprocal axes of the conventional cell."], "caution": "Some of these results are doubtful; see the notes after them.", "values": {"mean_linear_expansion_at_300_K_1e-6_per_K": 14.4, "expansion_by_axis_at_300_K_1e-6_per_K": {"a": 13.7, "b": 13.7, "c": 15.9}, "thermal_pressure_by_axis_at_300_K_MPa_per_K": {"a": 2.5, "b": 2.5, "c": 1.9}, "compliances_at_0_K_per_TPa": {"S11 + S12": 7.57, "S13": -2.97, "S33": 16.4}, "mean_linear_expansion_by_temperature_1e-6_per_K": {"100 K": 12.0, "200 K": 14.0, "300 K": 14.4, "400 K": 14.6, "500 K": 14.6, "700 K": 14.7, "1000 K": 14.7, "1300 K": null}, "mean_linear_expansion_from_300_to_1000_K_1e-6_per_K": 14.7, "fully_quasi_harmonic_expansion_at_300_K_1e-6_per_K": 15.6, "mean_gruneisen_parameter_at_300_K": 1.49, "mean_frequency_by_third_of_the_modes_cm-1": {"lowest": 65, "middle": 92, "highest": 155}, "gruneisen_parameter_by_third_of_the_modes": {"lowest": 1.3, "middle": 1.5, "highest": 1.7}, "part_of_mean_expansion_by_third_of_the_modes_1e-6_per_K": {"lowest": 4.1, "middle": 4.9, "highest": 5.3}, "thermal_pressure_at_300_K_MPa_per_K": 2.2, "zero_point_swelling_percent_of_volume": 0.34, "volume_at_300_K_Å3_per_atom": 27.67, "density_at_300_K_g_per_cm3": 6.4, "static_bulk_modulus_GPa": 52, "bulk_modulus_at_0_K_GPa": 51, "bulk_modulus_at_300_K_GPa": 49, "heat_capacity_at_constant_pressure_at_300_K_J_per_K_mol_atoms": 24.8, "specific_heat_at_300_K_J_per_g_K": 0.233, "calculated_wavevectors": [{"at": "q = (1/4, 0, 1/4)", "percent_of_zone": 50.0, "modes_as_cm-1_and_gruneisen_parameter": [[45, 1.2], [46, 1.6], [54, 0.1], [62, 1.9], [78, 1.6], [79, 1.9], [80, 0.8], [85, 1.3], [88, 1.9], [97, 2.0], [98, 0.8], [99, 1.5], [103, 2.1], [115, 1.9], [170, 1.89], [172, 1.89], [173, 1.58], [181, 1.45]]}, {"at": "q = (1/4, 1/4, 1/4)", "percent_of_zone": 50.0, "modes_as_cm-1_and_gruneisen_parameter": [[58, -0.1], [64, 1.4], [69, 1.2], [70, 0.8], [73, 2.0], [76, 1.5], [86, 1.8], [88, 1.2], [91, 1.8], [91, 1.5], [96, 1.6], [104, 1.8], [113, 1.7], [114, 1.7], [167, 1.6], [168, 1.6], [187, 1.66], [190, 1.56]]}]}, "measured": ["Measured: volume 27.32 Å³/atom (diffraction)."], "structure": {"cell": {"a": 4.607, "c": 8.91}, "sites": [["Ba", "2a", 0, 0, 0], ["Ag", "2c", "1/3", "2/3", 0.25], ["As", "2d", "1/3", "2/3", 0.75]], "relaxed_in": "r²SCAN+rVV10", "starting_structure": "a measured one from the Crystallography Open Database"}, "ground_state": {"method": "r²SCAN+rVV10", "program": "dft", "energy_above_hull_meV_per_atom": 0, "magnetic_order": "none"}, "notes_on_the_results": {"notes": ["As a check, another set that samples the zone more coarsely (2 special wavevectors, in supercells of up to 24 atoms) gives a mean coefficient of 14.4 × 10⁻⁶/K and a mean Grüneisen parameter of 1.49, both at 300 K. Along an axis the two sets' coefficients differ by up to 0.0 × 10⁻⁶/K. Both sets were chosen by the learned potentials PET-OMAD and PET-MAD, which give 19.2 and 17.8 × 10⁻⁶/K for the mean coefficient at 300 K, on structures that the potentials relaxed and DFT didn't.", "By 1300 K its length along an axis has changed by over 1.7%, beyond which this first-order theory isn't trusted. At face value, and if the crystal stays solid, its mean coefficient is 14.8 × 10⁻⁶/K at 1300 K, which isn't counted as a result.", "In the coarser set of wavevectors, the Grüneisen parameters of the groups of modes differ by up to 0.11, and their mean frequencies by up to 1%.", "Modes with a negative Grüneisen parameter cancel under 1% of what the rest adds to the mean coefficient. In the coarser set that share is 0%.", "In DFT the crystal has no imaginary mode at the wavevectors that were calculated for these numbers, near the volume that zero-point motion gives it. It is stable throughout the zone in the learned potentials PET-OMAD, PET-MAD and PET-OMat, on structures that the potentials relaxed and DFT didn't.", "A separate calculation of its harmonic spectrum, by frozen waves, found no imaginary mode at its own wavevectors.", "The remaining notes are on the crystal's structure and ground state.", "In r²SCAN+rVV10, a gap as narrow as this crystal's is often half the real one, or less."]}, "run_times": {"this_property": ["The learned potential PET-OMAD, relaxation, and quasi-harmonic phonons in supercells (6-atom unit cell): 57 s on 4 vCPUs (AMD EPYC).", "The learned potential PET-MAD, relaxation, and quasi-harmonic phonons in supercells (6-atom unit cell): 65 s on 4 vCPUs (AMD EPYC).", "The learned potential PET-OMat, relaxation, and quasi-harmonic phonons in supercells (6-atom unit cell): 47 s on 4 vCPUs (AMD EPYC).", "r²SCAN+rVV10 single point, 10 runs (6 atoms, 405 k-points): 9 to 13 s each on 4 vCPUs (AMD EPYC), summing to 2.0 min.", "r²SCAN+rVV10 single point, 68 runs (24 atoms): from 46 s (84 k-points) to 1.8 min (96 k-points) on 16 vCPUs, summing to 80 min.", "Together these used 22 vCPU-hours."]}}